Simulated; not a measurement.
{"formula": "Rb2UTe3", "space_group": "C2/m", "property": "altermagnetism and spin splitting", "method": {"name": "r²SCAN+rVV10", "program": "dft", "known_error": "Its classing of a given order agreed with a second analysis for all 137 antiferromagnets in our tests, so it is as sure as the calculated order and structure."}, "notes": ["These values belong to the calculated collinear order, which may well not be the real one, and another order would have others.", "The values leave out spin–orbit coupling.", "The remaining notes are on the crystal's structure and ground state.", "A partly filled 5f shell has several states in r²SCAN, and a calculation can end in one that is up to 0.1 eV per atom above the lowest, with another gap and another ranking of the magnetic orders.", "The moments on uranium are the spins alone, without the orbital moment, which opposes the spin and is usually as large or larger. The real moments on uranium, and their order, may be quite different, or they may vanish.", "With moments on an open 5f shell, the gap in r²SCAN+rVV10 was typically one to two thirds of HSE06's in our tests, both without spin–orbit coupling, which may narrow them.", "With spin–orbit coupling a gap in r²SCAN+rVV10 is usually too narrow, so it needn't be nearer the real one than the gap without.", "r²SCAN+rVV10 can choose the wrong magnetic order, or give one to a crystal that really has none."], "caution": "The crystal's structure or ground state is in some doubt; see the notes after the results.", "values": {"is_altermagnet": false, "largest_spin_moment_within_a_sphere_μB": 2.18}, "structure": {"cell": {"a": 8.133, "b": 14.067, "c": 8.877, "beta": 107.94}, "sites": [["Rb", "2a", 0, 0, 0], ["Rb", "2d", 0, 0.5, 0.5], ["Rb", "4g", 0, 0.3491, 0], ["U", "4h", 0, 0.1683, 0.5], ["Te", "4i", 0.1943, 0, 0.7043], ["Te", "8j", 0.2396, 0.1882, 0.289]], "relaxed_in": "r²SCAN+rVV10", "starting_structure": "a calculated one from the Materials Project"}, "ground_state": {"method": "r²SCAN+rVV10", "program": "dft", "energy_above_hull_meV_per_atom": 6, "magnetic_order": "antiferromagnetic", "kind_of_order_is_decided_in_this_method": false}, "notes_on_the_results": {"notes": ["In the calculated order, spins are opposed in all of the U–U pairs at 4.67 Å and in all at 4.74 Å. The real crystal's pattern can be another.", "It isn't an altermagnet, since an inversion takes one spin's atoms to the other's, which makes the two spins' bands the same at every k-point. None of the orders that were searched is one.", "The remaining notes are on the crystal's structure and ground state.", "The crystal lies 6 meV per atom above another structure of this formula, one from the Materials Project in space group C2/m, which starts out like this one and relaxes to a lower minimum.", "The lower structure of this formula is probably the crystal itself, calculated on other k-points, so the energy above the hull may be only their error."]}}